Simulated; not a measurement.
{"formula": "TlAlSi3O8", "space_group": "P-1", "property": "refractive index and optical absorption", "method": {"name": "r²SCAN by independent particles, moved to HSE06's gap, without excitons, local fields, phonons or spin–orbit coupling", "program": "dft", "known_error": "In our tests on 54 crystals with direct gaps over 1.2 eV, it missed the refractive index measured below the gap by 3% on average, while Abbe numbers were about a quarter too high, and absorption near the edge was often only half the measured."}, "notes": ["If p, d or f levels of Tl form a band edge, spin–orbit coupling mixes them, which can brighten a weak or forbidden transition, though not one that parity forbids, and can shrink the spread between polarisations.", "The onsets share the error of HSE06's gap. In our tests on 56 compounds of Tl, Pb or Bi, HSE06 without spin–orbit coupling missed the measured gap by 0.5 eV on average, and was usually too wide.", "Coordinates of k are in the reciprocal axes of the conventional cell.", "The remaining notes are on the crystal's structure and ground state.", "The gap in r²SCAN is typically 20 to 30% too narrow, by our tests.", "With spin–orbit coupling a gap in r²SCAN is usually too narrow, so it needn't be nearer the real one than the gap without."], "caution": "Some of these results are doubtful; see the notes after them.", "values": {"refractive_index_at_long_wavelengths": 1.64, "electronic_permittivity": 2.68, "refractive_index_at_589_nm": 1.65, "refractive_index_at_589_nm_by_polarisation": {"at 21° from c": 1.65, "at 36° from a": 1.66, "at 32° from b": 1.66}, "birefringence_at_long_wavelengths": 0.011, "birefringence_at_589_nm": 0.012, "abbe_number": 50, "onset_of_direct_absorption_at_1_per_μm_eV": 6.11, "onset_above_band_gap_eV": 0.13, "onset_of_direct_absorption_at_10_per_μm_eV": 6.2, "direct_absorption_at_589_nm_per_μm": 0, "efficiency_of_an_ideal_solar_cell_0.5_μm_thick_by_direct_absorption_percent": 0.0}, "structure": {"cell": {"a": 7.272, "b": 7.721, "c": 8.013, "alpha": 111.27, "beta": 105.28, "gamma": 104.3}, "sites": [["Tl", "2i", 0.1517, 0.2991, 0.2782], ["Al", "2i", 0.2147, 0.8177, 0.2005], ["Si", "2i", 0.2326, 0.1952, 0.8231], ["Si", "2i", 0.3337, 0.6009, 0.8433], ["Si", "2i", 0.3463, 0.8337, 0.6007], ["O", "2i", 0.0199, 0.1495, 0.8526], ["O", "2i", 0.2104, 0.6614, 0.9779], ["O", "2i", 0.2341, 0.9888, 0.6737], ["O", "2i", 0.2543, 0.7216, 0.3671], ["O", "2i", 0.2717, 0.3582, 0.7393], ["O", "2i", 0.2756, 0.6569, 0.6648], ["O", "2i", 0.4081, 0.0549, 0.2996], ["O", "2i", 0.4174, 0.2883, 0.0364]], "relaxed_in": "r²SCAN", "starting_structure": "a calculated one from the Materials Project"}, "ground_state": {"method": "r²SCAN", "program": "dft", "energy_above_hull_meV_per_atom": 0, "magnetic_order": "none"}, "notes_on_the_results": {"notes": ["Every transition is moved up by 0.87 eV, which makes the least direct gap 6.11 eV, as in HSE06. The band gap in HSE06 is 5.98 eV, and without phonons nothing is absorbed between the two.", "The transition across r²SCAN's least direct gap, at a point near k = (−0.51, 0.1, 0.09), is weak: its Kane energy 2|p|²/m is 0.56 eV, as a mean over polarisations. The first transition at that point whose mean Kane energy is 1 eV or more lies 1.41 eV higher. But absorption is strong just above that gap, so the transition across the least direct gap doesn't describe the edge.", "Some polarisation reaches 1 per μm at 6.11 eV, and at 6.60 eV all of them do, a spread of 0.49 eV. The first polarisation lies at 37° from a and the last at 27° from c, 88° apart.", "Up to 13 eV, the mean ε₂, smoothed by 0.1 eV, has peaks of 3.0 at 8.1 eV and 2.5 at 11.9 eV.", "Spin–orbit coupling, which is left out, narrows the least direct gap by 0.24 eV, and may move the onsets by as much."]}, "run_times": {"this_property": ["HSE06 single point with band energies (26 atoms, 18 k-points, bands at 7 k-points): 16 s on 16 vCPUs (AMD EPYC).", "r²SCAN single point with independent-particle optics (26 atoms, 48 k-points, 156 bands, k·p interpolation between the k-points): 48 s on 16 vCPUs (Intel Xeon).", "r²SCAN single point with independent-particle optics (26 atoms, 48 k-points, 1 k-point for the optics, 50 empty bands): 14 s on 16 vCPUs (Intel Xeon).", "Together these used 21 vCPU-minutes."]}}